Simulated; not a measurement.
{"material": "amorphous SiO₂/largely crystalline HfO₂ with an oxide layer of 75% Sr and 25% Lu", "family": "dipole layers between amorphous silica and largely crystalline hafnia", "design": {"dopant": "Sr", "codopant": "Lu", "share": 25}, "added_cations_1e14_per_cm2": {"Lu": 1.81, "Sr": 5.44}, "method": "Learned potentials made this structure. NEP89 quenched the two films, and PET-MAD relaxed them, and then, with every mass set to 25 u, melted the middle of the stack at 5000 K, held it at 3200 K for 4.5 ps, cooled it to 1400 K in 9 ps and then to 100 K, and relaxed it. r²SCAN at 500 eV (PAW, Γ point, dipole correction) then relaxed it for up to 12 steps, towards 0.12 eV/Å. Atoms tagged 0 stayed where the potentials put them, and those tagged 2 moved as one body. The undoped stacks' and crystalline oxides' values were calculated beforehand in the DFT code, with the same PAW files. A threshold shift is the vacuum step of a blank, which is the same stack with a layer of HfO₂, less this stack's.", "check_against_measurements": "This method missed its check: for six elements, differences between mean shifts were 0.32 V off, where 0.25 was allowed and predicting no change gives 0.44. That supports a large change's direction, and not its size. The other quantities are unchecked. No measured shift was compared for Lu. Measured with Sr alone, in other stacks: the most negative of five caps of unknown dose (Kirsch et al., Applied Physics Letters, 2008), whose shifts were 0.25 to 0.6 V in size (Sivasubramani et al., VLSI Symposium 2007).", "limits": "There is no silicon channel, gate metal or fixed charge, and the layer was put at the interface by hand. The potentials have no explicit long-range electrostatics. PET-MAD's energies favour large dipoles more than r²SCAN's do, so it probably exaggerates differences between layers. The slab's free faces can set its gap. The melt's height is fixed by an assumed volume for each oxide, which the added thickness mostly repeats.", "note": "This is one small glass. Its step scatters from glass to glass by 0.6 to 1.2 V, depending on the layer, so only the mean of many is a prediction. A state's shares are as the DFT code divides it among the atoms, and another division would give other shares.", "zero_of_the_shifts": "The blank only adds HfO₂ to HfO₂, which should shift nothing, yet its vacuum step lies 0.26 ± 0.05 V from that of the stack with no layer, for an unknown cause. So the zero of these shifts is unsure by about that much, and those from the blank were mostly more negative than the measured ones.", "threshold_shift_of_all_cells_V": {"mean": -1.041, "standard_error": 0.085, "cells": 128, "mean_from_the_stack_with_no_layer": -0.776}, "r2SCAN": {"vacuum_step_hafnia_less_silica_eV": -2.214, "slab_gap_eV": 3.413, "highest_filled_state_shares": {"O": 0.94, "Si": 0.05, "Hf": 0.0, "Sr": 0.01, "Lu": 0.0}, "lowest_empty_state_shares": {"O": 0.41, "Si": 0.0, "Hf": 0.59, "Sr": 0.0, "Lu": 0.0}, "threshold_shift_V": 0.373, "largest_force_left_eV_per_angstrom": 0.098, "dopants": {"Lu": {"effective_coordination_number": 4.83, "oxygen_bond_angstrom": 2.17, "share_of_its_oxygens_on_Si": 0.6, "share_of_its_oxygens_on_Hf": 0.4}, "Sr": {"effective_coordination_number": 5.11, "oxygen_bond_angstrom": 2.539, "share_of_its_oxygens_on_Si": 0.81, "share_of_its_oxygens_on_Hf": 0.31}}, "Si_O_Si_bridges": 39, "oxygens_on_one_Si": 18, "O_O_bonds": 0}, "structure_from_the_learned_potentials": {"cell_angstrom": [10.5, 10.5, 29.0], "elements": "O Si O Si O O Si Si O Si O Si O O O O Si O O O O Si Si O O O Si O O O O O Si O O O O Si O O O O Si O O Si Si Si O O O Si O O Si O O O O O O Si Si O O O O O Si Si Si Si O Hf O O Hf O O O Hf Hf O O O Hf O Hf O Hf O O Hf O O O O Hf O O O O O Hf Hf O O Hf Hf O O Hf Hf O Hf O O Hf O O O O O O O O Hf O Hf O Hf O O O O O O Hf O O O Hf Hf Hf O Sr Sr O Sr Sr O O Sr O O Lu O O O Lu Sr", "tags": "00111000011111000101011110011001010101110110101111110011011000000000001111222222211212111121222212111111212122222222212111122221112212121111211111111111111111111", "positions_angstrom": [[10.264, 2.8, 5.414], [2.263, 7.018, 6.958], [3.962, 7.192, 10.723], [4.572, 1.948, 14.351], [2.48, 5.216, 13.446], [3.798, 2.827, 8.203], [10.419, 5.594, 7.454], [8.931, 3.667, 5.923], [3.517, 6.931, 5.955], [5.28, 6.341, 11.097], [6.599, 10.438, 10.848], [4.066, 4.792, 13.522], [7.886, 5.046, 12.508], [2.675, 8.755, 14.776], [2.628, 7.058, 8.539], [5.298, 7.05, 7.779], [6.586, 6.3, 8.371], [7.728, 10.249, 16.319], [7.691, 7.498, 8.436], [8.914, 6.633, 10.633], [1.378, 5.684, 6.775], [0.129, 0.71, 12.597], [4.12, 9.632, 14.855], [9.185, 2.54, 9.915], [0.583, 9.91, 13.67], [4.754, 1.205, 6.262], [3.985, 2.627, 6.599], [9.556, 8.976, 9.795], [0.76, 9.984, 16.332], [5.816, 10.239, 8.232], [1.142, 0.468, 6.044], [4.014, 0.641, 9.884], [9.658, 3.0, 8.484], [4.393, 9.918, 16.415], [2.437, 2.69, 6.05], [10.192, 7.641, 17.735], [10.167, 6.987, 8.23], [7.971, 6.541, 12.0], [6.089, 5.713, 9.816], [5.279, 8.729, 14.246], [7.506, 3.908, 5.136], [1.674, 5.768, 10.851], [4.126, 2.28, 9.678], [3.308, 9.922, 7.354], [0.523, 0.138, 11.114], [5.055, 7.336, 6.192], [0.581, 9.546, 9.935], [9.068, 7.534, 9.283], [6.453, 7.237, 11.803], [5.802, 2.182, 9.759], [1.528, 8.327, 10.557], [10.124, 6.684, 16.38], [1.452, 8.335, 6.45], [1.031, 9.946, 8.451], [2.444, 6.989, 10.132], [3.279, 3.122, 10.695], [5.306, 8.948, 5.968], [4.849, 5.184, 12.136], [8.603, 7.592, 13.062], [5.923, 6.235, 5.326], [10.247, 4.506, 8.636], [1.723, 9.815, 7.029], [6.281, 4.722, 5.898], [6.855, 5.044, 7.387], [4.933, 3.802, 5.97], [8.547, 2.899, 7.305], [9.44, 5.187, 6.232], [0.447, 2.175, 7.899], [0.943, 2.064, 6.329], [4.836, 10.209, 6.927], [1.109, 9.162, 15.02], [5.67, 0.462, 9.706], [4.258, 2.74, 20.104], [0.89, 9.41, 18.422], [0.805, 6.523, 23.8], [0.8, 8.964, 23.862], [9.555, 2.576, 23.439], [2.551, 6.572, 21.842], [4.301, 6.522, 23.799], [2.552, 1.324, 21.858], [2.551, 7.818, 23.431], [4.329, 4.15, 18.644], [6.161, 1.568, 14.135], [9.551, 9.297, 22.048], [4.495, 2.431, 15.882], [6.054, 2.576, 23.439], [4.309, 0.22, 20.153], [6.008, 1.61, 19.824], [0.81, 7.972, 19.936], [2.631, 6.924, 19.731], [6.049, 6.576, 21.841], [2.622, 3.078, 18.213], [0.804, 5.159, 22.323], [2.552, 4.042, 22.042], [7.803, 8.965, 23.864], [0.802, 3.721, 23.858], [7.934, 2.687, 19.674], [9.552, 7.82, 23.432], [6.041, 5.44, 18.15], [4.348, 7.981, 19.917], [7.703, 0.158, 20.169], [8.114, 2.87, 16.741], [6.002, 8.267, 18.062], [9.586, 6.683, 19.688], [4.302, 10.411, 22.34], [0.809, 0.212, 20.22], [9.555, 6.572, 21.845], [1.029, 4.402, 18.326], [7.803, 10.412, 22.342], [6.054, 4.047, 22.044], [7.804, 1.279, 23.816], [2.553, 2.574, 23.44], [0.802, 10.411, 22.34], [9.556, 4.042, 22.04], [7.806, 5.159, 22.321], [0.806, 1.277, 23.816], [4.3, 8.963, 23.86], [9.498, 1.351, 19.808], [4.304, 1.277, 23.815], [3.975, 3.141, 13.391], [5.9, 2.926, 18.199], [4.746, 5.413, 14.821], [0.471, 2.631, 19.301], [6.053, 9.301, 22.052], [7.806, 3.721, 23.854], [6.053, 1.328, 21.858], [6.052, 7.819, 23.431], [2.604, 8.208, 18.028], [7.61, 9.567, 18.19], [8.027, 7.931, 19.487], [4.302, 5.158, 22.323], [2.551, 9.297, 22.049], [7.749, 5.492, 20.186], [9.553, 1.323, 21.859], [0.978, 5.406, 20.094], [7.8, 6.524, 23.794], [6.013, 0.354, 18.252], [2.481, 1.612, 19.707], [9.533, 5.012, 18.462], [2.809, 5.568, 18.17], [4.302, 3.72, 23.856], [7.703, 4.125, 18.24], [4.266, 9.478, 18.391], [6.143, 6.859, 19.637], [8.64, 6.291, 16.062], [2.844, 6.484, 15.87], [6.736, 6.765, 14.82], [9.074, 0.875, 13.008], [7.61, 2.701, 11.582], [7.11, 9.777, 12.974], [9.56, 10.484, 18.319], [4.353, 5.449, 20.201], [9.557, 1.164, 15.616], [0.447, 7.622, 15.164], [3.759, 0.537, 14.08], [1.85, 3.76, 11.911], [0.89, 2.104, 12.853], [2.499, 0.22, 18.325], [0.695, 5.425, 16.531], [6.354, 1.571, 16.405], [0.451, 7.164, 12.577]]}, "structure_after_r2SCAN": {"cell_angstrom": [10.5, 10.5, 29.0], "elements": "O Si O Si O O Si Si O Si O Si O O O O Si O O O O Si Si O O O Si O O O O O Si O O O O Si O O O O Si O O Si Si Si O O O Si O O Si O O O O O O Si Si O O O O O Si Si Si Si O Hf O O Hf O O O Hf Hf O O O Hf O Hf O Hf O O Hf O O O O Hf O O O O O Hf Hf O O Hf Hf O O Hf Hf O Hf O O Hf O O O O O O O O Hf O Hf O Hf O O O O O O Hf O O O Hf Hf Hf O Sr Sr O Sr Sr O O Sr O O Lu O O O Lu Sr", "tags": "00111000011111000101011110011001010101110110101111110011011000000000001111222222211212111121222212111111212122222222212111122221112212121111211111111111111111111", "positions_angstrom": [[10.264, 2.8, 5.414], [2.263, 7.018, 6.958], [4.026, 7.215, 10.718], [4.946, 1.95, 14.167], [2.728, 5.217, 13.49], [3.798, 2.827, 8.203], [10.419, 5.594, 7.454], [8.931, 3.667, 5.923], [3.517, 6.931, 5.955], [5.363, 6.387, 11.079], [6.642, 10.453, 10.836], [4.297, 4.751, 13.534], [7.931, 5.185, 12.625], [2.911, 8.952, 14.545], [2.628, 7.058, 8.539], [5.298, 7.05, 7.779], [6.586, 6.3, 8.371], [8.242, 10.8, 16.111], [7.691, 7.498, 8.436], [8.962, 6.61, 10.622], [1.378, 5.684, 6.775], [0.244, 0.83, 12.446], [4.449, 9.635, 14.659], [9.204, 2.542, 9.918], [0.762, 10.035, 13.465], [4.754, 1.205, 6.262], [3.985, 2.627, 6.599], [9.604, 8.949, 9.863], [1.163, 10.296, 16.096], [5.816, 10.239, 8.232], [1.142, 0.468, 6.044], [4.064, 0.706, 9.927], [9.658, 3.0, 8.484], [4.751, 10.044, 16.167], [2.437, 2.69, 6.05], [10.67, 8.005, 17.535], [10.167, 6.987, 8.23], [8.023, 6.63, 11.982], [6.114, 5.69, 9.807], [5.48, 8.504, 14.206], [7.506, 3.908, 5.136], [1.735, 5.849, 10.892], [4.215, 2.33, 9.665], [3.308, 9.922, 7.354], [0.614, 0.27, 10.976], [5.055, 7.336, 6.192], [0.619, 9.566, 9.922], [9.078, 7.534, 9.277], [6.546, 7.33, 11.685], [5.881, 2.195, 9.695], [1.607, 8.391, 10.56], [10.516, 6.95, 16.287], [1.452, 8.335, 6.45], [1.031, 9.946, 8.451], [2.509, 7.045, 10.13], [3.462, 3.266, 10.679], [5.306, 8.948, 5.968], [5.031, 5.254, 12.17], [8.672, 7.698, 13.024], [5.923, 6.235, 5.326], [10.247, 4.506, 8.636], [1.723, 9.815, 7.029], [6.281, 4.722, 5.898], [6.855, 5.044, 7.387], [4.933, 3.802, 5.97], [8.547, 2.899, 7.305], [9.44, 5.187, 6.232], [0.447, 2.175, 7.899], [0.943, 2.064, 6.329], [4.836, 10.209, 6.927], [1.362, 9.384, 14.819], [5.713, 0.482, 9.698], [4.889, 3.311, 19.85], [1.43, 9.921, 18.202], [1.38, 7.115, 23.55], [1.375, 9.557, 23.612], [10.129, 3.169, 23.189], [3.126, 7.164, 21.592], [4.875, 7.114, 23.549], [3.127, 1.916, 21.608], [3.126, 8.41, 23.181], [4.909, 4.71, 18.395], [6.56, 1.866, 13.879], [10.126, 9.889, 21.798], [4.841, 2.314, 15.717], [6.629, 3.169, 23.189], [4.86, 0.795, 19.905], [6.613, 2.205, 19.528], [1.322, 8.512, 19.713], [3.162, 7.463, 19.489], [6.623, 7.168, 21.591], [3.23, 3.589, 17.985], [1.379, 5.751, 22.073], [3.127, 4.634, 21.792], [8.378, 9.557, 23.614], [1.377, 4.313, 23.608], [8.536, 3.214, 19.233], [10.126, 8.412, 23.182], [6.582, 6.029, 17.824], [4.89, 8.528, 19.67], [8.252, 0.74, 19.919], [8.638, 3.433, 16.311], [6.578, 8.828, 17.861], [10.112, 7.194, 19.473], [4.877, 11.003, 22.09], [1.387, 0.746, 19.979], [10.13, 7.164, 21.595], [1.606, 4.879, 18.172], [8.378, 11.005, 22.092], [6.628, 4.639, 21.794], [8.378, 1.871, 23.566], [3.127, 3.166, 23.19], [1.377, 11.003, 22.09], [10.131, 4.635, 21.79], [8.38, 5.751, 22.071], [1.38, 1.87, 23.566], [4.875, 9.555, 23.61], [10.071, 1.913, 19.55], [4.878, 1.869, 23.565], [4.196, 3.125, 13.305], [6.47, 3.509, 17.849], [5.021, 5.293, 14.854], [1.104, 3.141, 19.127], [6.628, 9.893, 21.802], [8.38, 4.314, 23.604], [6.628, 1.92, 21.608], [6.626, 8.411, 23.181], [3.092, 8.708, 17.841], [8.147, 10.136, 17.99], [8.596, 8.498, 19.269], [4.877, 5.75, 22.073], [3.126, 9.889, 21.799], [8.279, 6.068, 19.939], [10.128, 1.916, 21.609], [1.564, 5.959, 19.891], [8.375, 7.116, 23.544], [6.512, 0.904, 17.982], [3.098, 2.116, 19.454], [10.121, 5.422, 18.377], [3.341, 6.085, 17.938], [4.876, 4.312, 23.606], [8.301, 4.741, 17.756], [4.796, 9.971, 18.15], [6.704, 7.406, 19.381], [9.016, 6.387, 16.187], [3.27, 6.763, 15.59], [7.037, 6.634, 14.792], [9.214, 0.999, 12.882], [7.604, 2.794, 11.543], [7.287, 9.886, 12.954], [10.113, 11.03, 18.083], [4.944, 6.014, 19.947], [10.103, 1.645, 15.301], [0.63, 7.879, 14.989], [4.354, 0.477, 13.727], [2.02, 3.868, 11.897], [1.026, 2.192, 12.839], [3.036, 0.726, 18.063], [1.148, 5.754, 16.337], [6.898, 2.07, 16.114], [0.479, 7.29, 12.509]]}, "run_times": ["melt and quench of 2 cells with the learned potential PET-MAD, 64 runs (161 atoms): 2,335 to 5,266 s each on 4 vCPUs (AMD EPYC, Intel Xeon).", "r²SCAN relaxation, 128 runs (161 atoms): 110 to 1,275 s each on 16 vCPUs (AMD EPYC, Intel Xeon).", "HSE06 single point, 4 runs (161 atoms): 382 to 676 s each on 16 vCPUs (AMD EPYC)."]}